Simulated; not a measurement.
{"title": "On fluorinated monoclinic ZrO₂(-111), with 18.0 F per nm², one Zr atom takes 1 py", "sort": "ligand addition", "process": "A model of a step in thermal atomic layer etching. Materials and reagents are varied systematically, so this pair needn't be a known or workable etch.", "surface": "fluorinated monoclinic ZrO₂(-111), with 18.0 F per nm². The reacting atom is one of the top Zr atoms, chosen for its bonds to F. As prepared it has 5 F and 3 O as neighbours, of which 1 F is terminal. But the starting surface here is a rebuilt form that a search found, 0.85 eV below the prepared one in r²SCAN+rVV10, in which the Zr atom has already come out onto the surface, 6.4 Å from its site, and has 6 F as neighbours. An O and an F have also traded sites 8 Å from that atom, which gives 0.2 eV of that gain.", "notation": "Each energy is that of its equation's right side less the left, so it's negative where energy is released. What isn't in square brackets is a gas. py is pyridine.", "series": [{"series": "On fluorides and fluorinated surfaces, a metal atom takes 1 py", "what_changes": "the surface", "here": "fluorinated monoclinic ZrO₂(-111), with 18.0 F per nm²"}, {"series": "On fluorinated monoclinic ZrO₂(-111), with 18.0 F per nm², one Zr atom takes 1 of a neutral base", "what_changes": "the ligand", "here": "py"}, {"series": "On fluorinated monoclinic ZrO₂(-111), with 18.0 F per nm², one Zr atom takes one py after another", "what_changes": "their number", "here": 1}], "method": {"slab": "The slab was cut from the bulk crystal, with 3 trilayers, of which the lowest is held. Some of the top layer's O were each exchanged for two F, at places that were sought with the learned potential PET-MAD and ranked in r²SCAN+rVV10. That layer is an oxyfluoride, with about a quarter of the F below the surface. Its back has the same ending, which is held too. For this record DFT relaxed all but the 48 held atoms of the slab's 132 (Zr₃₆O₄₈F₄₈), in a periodic cell of 11.97 by 12.18 Å at 114° (1.33 nm²) that is 30 Å high.", "dft": "Plane-wave PAW DFT in our DFT code, with a cutoff of 570 eV (around which the plane waves fade out), the Γ point alone, Gaussian smearing of 0.02 eV and a dipole correction. Each gas is one molecule in a box, at the same cutoff. Structures were converged on r²SCAN+rVV10's own forces, to 0.03 eV/Å unless a doubt says otherwise, by our optimiser, in which a learned potential only chooses the next point. Each energy is then a single point with a search for lower electronic states, magnetic ones included. The values in HSE06-D3(BJ), rev-vdW-DF2, RPBE and ωB97M-V are such single points on r²SCAN+rVV10's structures, and not those methods' own minima or saddles. RPBE has no dispersion term, so can put a state that dispersion binds, as it does a large adsorbed molecule, far too high.", "search": "Each changed surface was searched with the potential PET-MAD-S 1.6, learned from r²SCAN without spin, with D3(BJ) added, in 528 to 768 relaxations from random starts, short hot dynamics, ligands placed anew and hops of anions. Only forms in which every ligand is whole and bonded to the reacting atom, and no other metal atom has moved by over 1.6 Å, were counted. Those counts include a deeper search, from new starts and with more moves of anions, for the starting surface, the surface with 1 py on its Zr atom and the surface without its Zr atom and 4 F. The prepared surface stays the start unless DFT puts another form over 0.1 eV lower. A further search began from a form of the state before that DFT had relaxed. The vacancy was also searched without the limit on moves, which found nothing over 0.1 eV below the given form. More starts were then made from these states' forms and their relatives' (with other ligands, or more or fewer, on this slab or a like one), and most were first relaxed and ranked with a second learned potential. Such a start led DFT to the given form of [the starting surface], [the surface with 1 py on its Zr atom] and [the surface without its Zr atom and 4 F]. This record's counts and times leave out that ranking, and the starts that weren't kept. Molecules' shapes and spins were searched with the learned potential OrbMol-v2. DFT relaxed the lowest one or few of each, and its own lowest is given. A lower form may exist."}, "known_errors": ["This sort of step hasn't been checked against measurements on surfaces.", "A search with twice the effort and another seed led DFT to a form of one of the changed surfaces over 0.1 eV lower in 11 of 46 repeated cases (by up to 1.33 eV). Those repeats were made without any deeper search. On halides, slabs with 1.5 to 2.1 times the atoms changed 12 cases' energies by 0.076 eV on average (2.1% of their mean size), and by at most 0.22. VASP, on the same structures and where it found the same total moments, changed 26 cases' energies by 0.035 eV on average (1.3% of their mean size), and by at most 0.18. A finer k-mesh changed 24 cases' energies by 0.007 eV on average (0.2% of their mean size), and by at most 0.08.", "With two or more ligands on the atom, one search alone can miss a far lower form. ", "Molecules and crystals passed our check of the changes between like cases, against measured or tabulated enthalpies, which include the vibrations that these energies lack. r²SCAN+rVV10's mean errors, with their shares of the enthalpies' mean size, were 0.17 eV (5%) for 19 sublimations of halides, 0.10 eV (9%) for 13 gaseous dimers and adducts, 0.31 eV (33%) for 9 gas reactions that each exchange two to four F for Cl (half of it from InF₃ alone) and 0.33 eV (35%) for 4 reactions that form gaseous acetylacetonates. In the first two groups its values mostly lie above the enthalpies. On r²SCAN+rVV10's structures the four shares were 4, 8, 50 and 52% in HSE06-D3(BJ); 11, 10, 39 and 46% in rev-vdW-DF2; 43, 42, 41 and 53% in RPBE; 4, 5, 35 and 24% in ωB97M-V.", "Energies are electronic ones, extrapolated to no smearing, with no zero-point, thermal or entropy terms and no spin–orbit coupling. They hold for this slab and coverage, and the slab's size wasn't varied for this case.", "These are differences between minima. No barrier was calculated, nor any decomposition of the ligands, and each gas is the one written molecule, though some would condense or form larger ones."], "doubts": ["Some of these results are doubtful; see the notes after them."], "values": [{"quantity": "energy to take up the last ligand", "definition": "[the starting surface] + pyridine → [the surface with 1 py on its Zr atom]", "eV": {"r²SCAN+rVV10": -1.97, "HSE06-D3(BJ)": -1.98, "rev-vdW-DF2": -1.68, "RPBE": -0.11, "ωB97M-V": -2.1}, "agreement": "The 4 methods with dispersion agree on the sign, and span 0.42 eV, or 21% of r²SCAN+rVV10's value. RPBE, without dispersion, has the same sign as r²SCAN+rVV10."}, {"quantity": "energy for the atom to leave with its ligands", "definition": "[the surface with 1 py on its Zr atom] → [the surface without its Zr atom and 4 F] + ZrF₄(py)", "eV": {"r²SCAN+rVV10": 3.49, "HSE06-D3(BJ)": 3.38, "rev-vdW-DF2": 2.77, "RPBE": 0.36, "ωB97M-V": 3.68}, "agreement": "The 4 methods with dispersion agree on the sign, and span 0.91 eV, or 26% of r²SCAN+rVV10's value. RPBE, without dispersion, has the same sign as r²SCAN+rVV10."}, {"quantity": "energy for the atom to leave as its plain halide", "definition": "[the starting surface] → [the surface without its Zr atom and 4 F] + ZrF₄", "eV": {"r²SCAN+rVV10": 2.66, "HSE06-D3(BJ)": 2.46, "rev-vdW-DF2": 2.09, "RPBE": 0.89, "ωB97M-V": 2.71}, "agreement": "The 4 methods with dispersion agree on the sign, and span 0.62 eV, or 23% of r²SCAN+rVV10's value. RPBE, without dispersion, has the same sign as r²SCAN+rVV10."}, {"quantity": "energy of the whole removal from this site", "definition": "[the starting surface] + pyridine → [the surface without its Zr atom and 4 F] + ZrF₄(py)", "eV": {"r²SCAN+rVV10": 1.53, "HSE06-D3(BJ)": 1.4, "rev-vdW-DF2": 1.09, "RPBE": 0.25, "ωB97M-V": 1.58}, "agreement": "The 4 methods with dispersion agree on the sign, and span 0.49 eV, or 32% of r²SCAN+rVV10's value. RPBE, without dispersion, has the same sign as r²SCAN+rVV10."}], "notes": ["With 1 py, 1 of the surface's own O has changed site. That state's energy includes this, on which the methods can differ much.", "With 1 py, the Zr atom has moved 6.8 Å from its place in the rebuilt surface."], "states": {"about": "All of these are r²SCAN+rVV10's, unless a key names another method. An atom's number is its place in the cell, and a bonded neighbour is any atom within about 1.3 times the sum of the covalent radii. A slab's gap and edges are those of the whole thin slab at its k-points, surface states and underside included, so they aren't the material's own. Where a molecule has no bound empty level, its LUMO is a state of its box. The dipole is the whole cell's, and is positive where its positive end is on top. Numbers differ from state to state. Positions are those of the reacting atom, its ligands and their bonded neighbours, or of the atoms around a vacancy, with the vacuum along +z.", "each": [{"state": "the starting surface", "formula": "Zr₃₆O₄₈F₄₈", "other_starts_relaxed_by_dft_lie_higher_by_eV": [0.19, 0.33, 0.33, 0.37, 0.37, 0.43, 0.43, 0.85], "bonded_neighbours_Å": {"Zr112": "F128 1.89, F131 1.89, F95 1.90, F124 2.22, F130 2.22, F127 2.24"}, "bonds_that_tie_it_to_the_surface_Å": {"Zr112": [2.22, 2.22, 2.24]}, "bader_charges_e": {"Zr112": 2.82}, "gap_eV": {"r²SCAN+rVV10": 4.6, "HSE06-D3(BJ)": 5.74}, "band_edges_from_the_vacuum_eV": {"r²SCAN+rVV10": {"highest_filled": -9.79, "lowest_empty": -5.18}, "HSE06-D3(BJ)": {"highest_filled": -10.65, "lowest_empty": -4.91}}, "dipole_e_Å": -0.2, "positions_Å": "F95 0.27 -3.77 18.82; Zr112 -0.48 -2.16 18.16; F124 -1.20 -0.70 16.65; F127 0.88 -2.41 16.40; F128 -1.99 -1.82 19.26; F130 -1.85 -3.40 16.92; F131 0.73 -0.84 18.77"}, {"state": "the surface with 1 py on its Zr atom", "formula": "Zr₃₆C₅H₅NO₄₈F₄₈", "other_starts_relaxed_by_dft_lie_higher_by_eV": [0.42, 0.42, 0.63, 1.07, 1.14, 1.61, 1.61, 1.66, 1.79], "bonded_neighbours_Å": {"Zr112": "F101 1.89, F129 1.89, F132 2.07, F125 2.16, F128 2.16, N133 2.28"}, "bonds_that_tie_it_to_the_surface_Å": {"Zr112": [2.07, 2.16, 2.16]}, "ligands'_bonds_to_metal_atoms_Å": ["py: N133–Zr112 2.28"], "rise_from_its_starting_place_Å": -0.09, "bader_charges_e": {"Zr112": 2.82, "N133": -1.39, "sum over the ligands": 0.18}, "gap_eV": {"r²SCAN+rVV10": 3.81, "HSE06-D3(BJ)": 4.51}, "band_edges_from_the_vacuum_eV": {"r²SCAN+rVV10": {"highest_filled": -7.88, "lowest_empty": -4.06}, "HSE06-D3(BJ)": {"highest_filled": -8.31, "lowest_empty": -3.8}}, "dipole_e_Å": 0.61, "positions_Å": "F101 -5.09 0.61 19.20; Zr112 -6.00 1.82 18.07; F125 -6.68 3.23 16.59; F128 -4.56 1.34 16.52; F129 -7.27 2.57 19.25; F132 -7.22 0.49 17.05; N133 -4.49 3.46 18.54; C134 -4.88 4.75 18.56; C135 -3.97 5.79 18.57; C136 -2.61 5.49 18.58; C137 -2.21 4.16 18.58; C138 -3.17 3.17 18.56; H139 -5.94 4.94 18.52; H140 -4.32 6.81 18.55; H141 -1.87 6.28 18.55; H142 -1.16 3.88 18.57; H143 -2.91 2.12 18.54"}, {"state": "pyridine", "formula": "C₅H₅N", "bader_charges_e": {"N1": -1.24}}, {"state": "the surface without its Zr atom and 4 F", "formula": "Zr₃₅O₄₈F₄₄", "other_starts_relaxed_by_dft_lie_higher_by_eV": [0.06, 0.09, 0.1, 0.12, 0.15, 1.17, 1.21, 1.3, 1.33, 1.37], "bonded_neighbours_Å": {"F123": "Zr105 1.89", "F126": "Zr111 1.89", "F121": "Zr102 1.89", "Zr105": "F123 1.89, F99 2.23, O92 2.12, O109 2.15, O89 2.19, O86 2.23, O79 2.25", "F124": "Zr106 1.90", "Zr112": "F127 1.88, F117 2.12, F100 2.24, F114 2.41, O85 2.06, O109 2.15, O89 2.16", "Zr106": "F124 1.90, F119 2.19, O88 2.11, O108 2.13, O85 2.16, O91 2.25, O80 2.30"}, "gap_eV": {"r²SCAN+rVV10": 4.55, "HSE06-D3(BJ)": 5.69}, "dipole_e_Å": 0.01, "positions_Å": "Zr105 8.45 9.46 14.56; Zr106 14.61 13.20 14.60; Zr112 11.37 10.92 15.24; F121 5.50 10.90 16.69; F123 8.24 9.57 16.44; F124 14.81 12.93 16.47; F126 4.81 7.33 17.01"}, {"state": "ZrF₄(py)", "formula": "ZrC₅H₅NF₄", "bonded_neighbours_Å": {"Zr1": "F2 1.91, F4 1.92, F3 1.93, F5 1.93, N6 2.44"}, "bader_charges_e": {"Zr1": 2.76, "F2": -0.71, "F3": -0.72, "F4": -0.71, "F5": -0.72, "N6": -1.34}, "homo_lumo_gap_eV": {"r²SCAN+rVV10": 4.95, "HSE06-D3(BJ)": 5.73}, "positions_Å": "Zr1 10.26 7.62 7.49; F2 8.99 8.50 6.35; F3 11.66 8.75 8.16; F4 11.28 6.62 6.21; F5 9.56 6.15 8.51; N6 9.06 8.83 9.24; C7 7.98 8.29 9.82; C8 7.20 8.99 10.73; C9 7.56 10.29 11.06; C10 8.68 10.84 10.46; C11 9.40 10.08 9.56; H12 7.75 7.27 9.55; H13 6.34 8.51 11.18; H14 6.97 10.86 11.77; H15 9.00 11.85 10.69; H16 10.29 10.46 9.08"}, {"state": "ZrF₄", "formula": "ZrF₄", "bonded_neighbours_Å": {"Zr1": "F5 1.90, F3 1.90, F2 1.90, F4 1.90"}, "bader_charges_e": {"Zr1": 2.75, "F5": -0.69}}]}, "notes_on_the_results": {"doubts": ["In the surface with 1 py on its Zr atom, 5 atoms that lay over 6 Å from the site have moved by over 0.9 Å, so its energy includes a wider rearrangement, and may depend on the cell."]}, "run_times": ["r²SCAN+rVV10 relaxation in our DFT code, with the learned potential PET-MAD choosing the steps, 40 runs (127 to 143 atoms): 41 to 336 s each on 16 vCPUs (AMD EPYC, AMD EPYC 9755, Intel Xeon, Intel Xeon 6975P-C).", "r²SCAN+rVV10 single point in our DFT code, with a search for lower electronic states, 40 runs (127 to 143 atoms): 79 to 712 s each on 16 vCPUs (AMD EPYC, AMD EPYC 9755, Intel Xeon).", "search for low forms with the learned potential PET-MAD and D3(BJ), 9 runs (127 to 143 atoms): 978 to 5,855 s each on 16 vCPUs (AMD EPYC, Intel Xeon).", "search for low forms with the learned potential PET-MAD and D3(BJ), 2 runs (132 atoms): 2,909 to 4,368 s each on 32 vCPUs (AMD EPYC, Intel Xeon).", "rev-vdW-DF2 single point in our DFT code, with a search for lower electronic states, 4 runs (127 to 143 atoms): 92 to 159 s each on 16 vCPUs (AMD EPYC 9755).", "RPBE single point in our DFT code, with a search for lower electronic states, 4 runs (127 to 143 atoms): 79 to 104 s each on 16 vCPUs (AMD EPYC 9755).", "HSE06-D3(BJ) single point in our DFT code, with a search for lower electronic states, 4 runs (127 to 143 atoms): 18 to 24 s each on one H100.", "ωB97M-V single point in our DFT code, with a search for lower electronic states, 4 runs (127 to 143 atoms): 46 to 62 s each on one H100.", "search for a molecule's low forms with the learned potential OrbMol-v2, 3 runs (5 to 16 atoms): 13 to 56 s each on 8 vCPUs (AMD EPYC, Intel Xeon).", "r²SCAN+rVV10 relaxation of a molecule in our DFT code, with the learned potential OrbMol-v2 choosing the steps, 3 runs (5 to 16 atoms): 17 to 208 s each on 16 vCPUs (AMD EPYC).", "r²SCAN+rVV10 single point of a molecule in our DFT code, with a search for lower electronic states, 2 runs (5 to 11 atoms): 44 to 74 s each on 8 vCPUs (AMD EPYC).", "rev-vdW-DF2 single point of a molecule in our DFT code, with a search for lower electronic states, 2 runs (5 to 11 atoms): 20 to 30 s each on 8 vCPUs (AMD EPYC).", "RPBE single point of a molecule in our DFT code, with a search for lower electronic states, 2 runs (5 to 11 atoms): 12 to 16 s each on 8 vCPUs (AMD EPYC).", "HSE06-D3(BJ) single point of a molecule in our DFT code, with a search for lower electronic states (11 atoms): 37 s on 8 vCPUs (AMD EPYC).", "ωB97M-V single point of a molecule in our DFT code, with a search for lower electronic states (11 atoms): 92 s on 8 vCPUs (AMD EPYC).", "r²SCAN+rVV10 single point of a molecule in our DFT code, with a search for lower electronic states (16 atoms): 63 s on 16 vCPUs (AMD EPYC).", "rev-vdW-DF2 single point of a molecule in our DFT code, with a search for lower electronic states (16 atoms): 104 s on 16 vCPUs (Intel Xeon).", "RPBE single point of a molecule in our DFT code, with a search for lower electronic states (16 atoms): 31 s on 16 vCPUs (Intel Xeon).", "HSE06-D3(BJ) single point of a molecule in our DFT code, with a search for lower electronic states (16 atoms): 50 s on 16 vCPUs (AMD EPYC).", "ωB97M-V single point of a molecule in our DFT code, with a search for lower electronic states (16 atoms): 331 s on 16 vCPUs (Intel Xeon).", "HSE06-D3(BJ) single point of a molecule in our DFT code, with a search for lower electronic states (5 atoms): 12 s on one H200.", "ωB97M-V single point of a molecule in our DFT code, with a search for lower electronic states (5 atoms): 14 s on one H200."]}